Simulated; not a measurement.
{"formula": "La3Y3Si4", "space_group": "Amm2", "property": "plasma frequency and Fermi velocity", "method": {"name": "r²SCAN", "program": "The DFT code and BoltzTraP2 26.3.1", "known_error": "In our tests on 28 metals, its plasma frequencies missed the measured ones by 13% in the median and were mostly too high, most of all in the magnets Fe and FeSn, at 1.7 and 2.6 times the measured."}, "notes": ["BoltzTraP2 interpolated the bands from 344 irreducible k-points. The sums over the Fermi surface are at 300 K, without spin–orbit coupling. The plasma frequency is Drude's, unscreened. All electrons are taken to have one mean free path λ, which isn't calculated. Correlations that make electrons heavier are left out.", "These are the figures of the magnetic order that is given, and can change much with that order."], "caution": "The crystal's structure or ground state is in some doubt; see the notes after the results.", "values": {"plasma_frequency_eV": 2.04, "rms_fermi_velocity_1e5_m_per_s": 2.4, "resistivity_times_mean_free_path_1e-16_ohm_m2": 30.9, "lowest_plasma_frequency_eV": 1.78, "highest_plasma_frequency_eV": 2.35, "resistivity_times_mean_free_path_along_best_axis_1e-16_ohm_m2": 23.8, "resistivity_times_mean_free_path_along_worst_axis_1e-16_ohm_m2": 38.6, "spin_polarisation_of_current_percent": 20}, "structure": {"cell": {"a": 4.258, "b": 10.642, "c": 11.318}, "sites": [["La", "2a", 0, 0, 0], ["La", "4e", 0.5, 0.2288, 0.0813], ["Y", "2a", 0, 0, 0.6517], ["Y", "4d", 0, 0.1756, 0.3401], ["Si", "2b", 0.5, 0, 0.2433], ["Si", "2b", 0.5, 0, 0.4581], ["Si", "4e", 0.5, 0.1136, 0.818]], "relaxed_in": "r²SCAN", "starting_structure": "a calculated one from the Alexandria database"}, "ground_state": {"method": "r²SCAN", "program": "dft", "energy_above_hull_meV_per_atom": 94, "magnetic_order": "ferromagnetic", "kind_of_order_is_decided_in_this_method": false}, "notes_on_the_results": {"notes": ["The plasma frequency is 2.35 eV along a, 1.94 along b and 1.78 along c, with a root mean square of 2.04.", "The resistivity times λ is 23.8 × 10⁻¹⁶ Ω m² along a, 34.2 along b and 38.6 along c, with a harmonic mean of 30.9.", "The mean plasma frequency is 1.58 eV for the majority spin and 1.28 eV for the minority spin, which add in squares. In these sums the two spins have 0.35 and 0.35 states per eV and atom, with root-mean-square velocities of 2.64 and 2.14 × 10⁵ m/s. With one relaxation time, the current's spin polarisation is 20%, in favour of the majority spin.", "The remaining notes are on the crystal's structure and ground state.", "The magnetic order is undecided, since the lowest states are too close to rank with confidence. DFT often gives a metal weak moments that the real one lacks, so this one's may not be real."]}, "run_times": {"this_property": ["r²SCAN single point with band energies, 5 runs (10 atoms, 350 k-points, spin-polarised): from 46 s (bands at 60 k-points) to 55 s (bands at 144 k-points) on 16 vCPUs (AMD EPYC), summing to 4.3 min.", "BoltzTraP2, band interpolation and Boltzmann transport, 3 runs (10 atoms, 18 bands): from 6 s (60 irreducible k-points) to 9 s (344 irreducible k-points) on 4 vCPUs (AMD EPYC), summing to 23 s.", "Together these used 70 vCPU-minutes."]}}